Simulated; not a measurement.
{"formula": "CaHoCuSe2S", "space_group": "Cmcm", "property": "band gap", "method": {"name": "HSE06, without phonons or spin–orbit coupling", "program": "our DFT code", "known_error": "In our tests on 80 compounds of Cu or Ag, HSE06 missed the measured gap by 0.35 eV on average, and was usually too narrow."}, "notes": ["Real 4f levels can lie within the gap, and absorb light below it.", "Coordinates of k are in the reciprocal axes of the conventional cell.", "The remaining notes are on the crystal's structure and ground state.", "Ho is calculated as trivalent, with its 4f electrons held in the core, so their moment and levels are left out. Its PAW file is pslibrary's, regenerated with an added f projector that was set by agreement with VASP."], "values": {"band_gap_eV": 1.84, "gap_type": "indirect", "valence_top_at": "Γ", "conduction_bottom_at": "zone-boundary point k = (0, 1, 0)", "least_direct_gap_eV": 2.27, "least_direct_gap_at": "zone-boundary point k = (0, 1, 0)"}, "structure": {"cell": {"a": 3.941, "b": 12.992, "c": 10.235}, "sites": [["Ca", "4c", 0, 0.2578, 0.25], ["Ho", "4a", 0, 0, 0], ["Cu", "4c", 0, 0.5209, 0.25], ["Se", "8f", 0, 0.3552, 0.5706], ["S", "4c", 0, 0.9201, 0.25]], "relaxed_in": "r²SCAN", "starting_structure": "a calculated one from the Open Quantum Materials Database"}, "ground_state": {"method": "r²SCAN", "program": "our DFT code", "energy_above_hull_meV_per_atom": 0, "band_gap_eV": 1.33, "magnetic_order_without_4f_moments": "none"}, "run_times": {"this_property": ["Our DFT code, HSE06 single point with band energies (12 atoms, 81 k-points, bands at 4 k-points): 6.5 min on 16 vCPUs (Intel Xeon)."]}}